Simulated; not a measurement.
{"formula": "Fr2RbInI6", "space_group": "Fm-3m", "property": "spin–orbit splittings at the band edges", "method": {"name": "r²SCAN with spin–orbit coupling", "program": "dft", "known_error": "In our tests on 11 semiconductors with no atom heavier than tellurium, r²SCAN's split-off energies were typically 5% under the measured ones (in Carrier and Wei, arXiv:cond-mat/0403409), while its gaps are usually too narrow, and its spin splittings have had only one test against measurement (Sakano et al., arXiv:1205.3005)."}, "notes": ["The bands, and so the gap, were made self-consistent with spin–orbit coupling, with no atom moved.", "The crystal has an inversion, which with time reversal keeps every level twofold, so no band's spins are split.", "The remaining notes are on the crystal's structure and ground state.", "Nearly all the compounds of Fr from which the hull is built are copies of like elements' compounds, so a missing competing phase is likelier than usual.", "The gap of a halide in r²SCAN+rVV10 is typically 25 to 35% too narrow, by our tests.", "With spin–orbit coupling a gap in r²SCAN+rVV10 is usually too narrow, so it needn't be nearer the real one than the gap without."], "caution": "Some of these results are doubtful; see the notes after them.", "values": {"r²SCAN_gap_without_the_coupling_eV": 1.94, "r²SCAN_gap_with_the_coupling_eV": 1.75, "valence_top_at": "Γ", "conduction_bottom_at": "Γ", "valence_spin_splitting_meV": 0, "valence_spin_splitting_coefficient_α_eV_Å": 0, "conduction_spin_splitting_meV": 0, "conduction_spin_splitting_coefficient_α_eV_Å": 0}, "structure": {"cell": {"a": 12.544}, "sites": [["Fr", "8c", 0.25, 0.25, 0.25], ["Rb", "4a", 0, 0, 0], ["In", "4b", 0.5, 0.5, 0.5], ["I", "24e", 0.269, 0, 0]], "relaxed_in": "r²SCAN+rVV10", "starting_structure": "a guess, made by putting other elements into another crystal's structure, with its cell estimated from like compounds, by learned potentials and a fit to DFT's volumes"}, "ground_state": {"method": "r²SCAN+rVV10", "program": "dft", "energy_above_hull_meV_per_atom": 55, "magnetic_order": "none"}, "notes_on_the_results": {"notes": ["Without the coupling, the valence edge at Γ is a threefold level. With it, the second pair of levels there lies under 1 meV lower than the first, and the third 281 meV lower. The closest fit to one threefold level has a split-off energy of 281 meV. That doesn't count as a value, since without the coupling another level lies 390 meV lower, and the coupling here may be strong enough to mingle the two.", "Without the coupling, the conduction edge isn't a threefold level that lies clear of the other bands, so it gets no split-off energy."]}, "run_times": {"this_property": ["r²SCAN single point, 2 runs (10 atoms): 21 s (3×3×3 k-mesh) and 21 s (5×5×5 k-mesh) on 4 vCPUs (Intel Xeon).", "r²SCAN single point with band energies, 2 runs (10 atoms, 3×3×3 k-mesh): 14 s (bands at 2 k-points) and 29 s (bands at 22 k-points) on 4 vCPUs (Intel Xeon).", "r²SCAN+SOC single point with band energies (10 atoms, 3×3×3 k-mesh, with a search for the band edges over many further k-points): 3.0 min on 16 vCPUs (Intel Xeon).", "Together these used 54 vCPU-minutes."]}}